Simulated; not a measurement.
{"formula": "ZnO", "space_group": "P6_3mc", "property": "a dopant's or impurity's charge states, levels and formation energy", "of": {"defect": "Re on Zn's site"}, "series": ["Guests on Zn's site in ZnO (P6_3mc)", "Re on Zn's site in different crystals"], "results": {"r²SCAN": {"method": {"name": "r²SCAN supercell at one k-point, searched from several starting structures in PBEsol, corrected for its size, and set against HSE06's band edges, with the energies of the states that are stable or nearly so from a larger supercell of 140 atoms", "program": "VASP 6.6.1 for the supercells and the alignment of the band edges, and our DFT code for the host's permittivities, gap in HSE06 and competing phases, with our own scripts for the search, the relaxations and the size correction", "known_error": "As it's run here, against 33 measured levels of 4d and 5d metals on a site (21 in Si or Ge), this method was 0.18 eV off on average, or 14% of the gap (35% at worst), and mostly too high, where guessing mid-gap is 26% off. Any that it didn't find in the gap (5) count as at its edge. That passed our mark. The tests of the method as it's run here weren't blind: the calculation, and our rules for which values count, were refined after results on those cases had been seen, though nothing was fitted to them. Formation energies were checked only for 8 interstitial 3d metals in Si, and were 0.43 eV (16%) from measured ones on average, and mostly too low.", "formation_energies": "They are VASP's, all lowered by 0.52 eV, which is our DFT code's difference from it on single points at a charge of +3, each with its own elements. That is because VASP's PAW files here are lighter. At a charge of +4 the shifted energy still lies about 0.18 eV above our DFT code's. The codes' difference can change with the guest's valence and bonds, so at another charge most of that shift may not apply."}, "values": {"host_band_gap_in_HSE06_eV": 2.54, "stable_charges": [4, 3, 2, 1], "further_charges_may_be_stable": true, "transition_levels": [{"charges": "+4/+3", "above_valence_band_eV": 0.16, "below_conduction_band_eV": 2.38}, {"charges": "+3/+2", "above_valence_band_eV": null, "below_conduction_band_eV": null}, {"charges": "+2/+1", "above_valence_band_eV": null, "below_conduction_band_eV": null}], "formation_energy_with_fermi_level_at_valence_band_top_eV": {"+5": -2.68, "+3": -3.14, "+2": null, "+1": null}, "formation_energy_with_fermi_level_in_mid_gap_eV": 0.68, "growth_for_these_energies": {"favours_the_defect": "most", "chemical_potentials_from_elements_at_0_K_eV": {"Re": 0.0, "Zn": -0.82}, "in_equilibrium_with": ["elemental Re", "solid ReO₂ from the Materials Project"]}, "unpaired_electrons": {"+4": 1, "+3": 2, "+2": 1}}, "bader_charges": {"method": "Bader's partition of r²SCAN's density in our DFT code, on VASP's structures and spins, in units of e. They are usually much smaller than formal charges.", "by_the_cell's_charge": {"+4": {"guest": 2.73, "atom_that_it_replaces": 1.29, "nearest_neighbours": [{"element": "O", "count": 5, "mean_charge": -1.12, "in_the_perfect_crystal": -1.29}]}, "+3": {"guest": 2.45, "atom_that_it_replaces": 1.29, "nearest_neighbours": [{"element": "O", "count": 5, "mean_charge": -1.18, "in_the_perfect_crystal": -1.29}]}, "+2": {"guest": 2.28, "atom_that_it_replaces": 1.29, "nearest_neighbours": [{"element": "O", "count": 5, "mean_charge": -1.2, "in_the_perfect_crystal": -1.29}]}}}, "second_code": {"method": "Our DFT code repeated the stable states in r²SCAN as single points on VASP's structures and spins, with its own PAW files and its own energies of the elements. It then searched each for a lower electronic state, with the spin free and the atoms held. The structures, the band edges, any change in a larger supercell and any hydrogen-like estimate are taken from the first calculation, so those aren't checked.", "levels_above_valence_band": {"(+4/+3)": {"VASP_eV": 0.16, "dft_eV": 0.35, "difference_as_percent_of_the_gap": 7.2}}, "formation_energy_from_the_elements_in_mid_gap": {"dft_eV": 1.5, "difference_as_percent": -25.7}, "search_by_charge": {"+4": "It found no state more than 0.05 eV lower.", "+3": "It found no state more than 0.05 eV lower.", "+2": "It found no state more than 0.05 eV lower."}}}, "HSE06": {"method": {"name": "HSE06 supercell at one k-point, with the atoms relaxed from where r²SCAN left them after a search in PBEsol, and corrected for its size, with r²SCAN's changes of energy in a larger supercell of 140 atoms", "program": "Our DFT code, after the semilocal runs in VASP 6.6.1, with our own scripts for the search, the relaxations and the size correction", "known_error": "As it's run here, against 33 measured levels of 4d and 5d metals on a site (21 in Si or Ge), this method was 0.12 eV off on average, or 10% of the gap (32% at worst), and mostly too high, where guessing mid-gap is 26% off. Any that it didn't find in the gap (6) count as at its edge. That passed our mark. The tests of the method as it's run here weren't blind: the calculation, and our rules for which values count, were refined after results on those cases had been seen, though nothing was fitted to them."}, "values": {"host_band_gap_eV": 2.54, "stable_charges": null, "transition_levels": [{"charges": "+4/+3", "above_valence_band_eV": 0.04, "below_conduction_band_eV": 2.5}, {"charges": "+3/+2", "above_valence_band_eV": 1.93, "below_conduction_band_eV": 0.62}, {"charges": "+2/+1", "above_valence_band_eV": null, "below_conduction_band_eV": null}, {"charges": "+1/0", "above_valence_band_eV": null, "below_conduction_band_eV": null}], "capture_of_a_carrier": {"charge_before": 2, "captures": "hole", "zero_phonon_line_eV": 1.93, "relaxation_energy_eV": 0.8, "mean_phonon_energy_meV": 70, "huang_rhys_factor": 11.5, "classical_barrier_to_nonradiative_capture_eV": 0.39, "emission_peak_if_radiative_eV": 1.13, "emission_width_at_300_K_eV": 0.6}}}, "DD-RSH-CAM": {"method": {"name": "DD-RSH-CAM supercell at one k-point, with the atoms relaxed from where r²SCAN left them after a search in PBEsol, and corrected for its size, with r²SCAN's changes of energy in a larger supercell of 140 atoms", "program": "Our DFT code, after the semilocal runs in VASP 6.6.1, with our own scripts for the search, the relaxations and the size correction", "known_error": "As it's run here, against 31 measured levels of 4d and 5d metals on a site (21 in Si or Ge), this method was 0.17 eV off on average, or 13% of the gap (32% at worst), and mostly too high, where guessing mid-gap is 25% off. Any that it didn't find in the gap (6) count as at its edge. That passed our mark. It gave no value for 2 more. The tests of the method as it's run here weren't blind: the calculation, and our rules for which values count, were refined after results on those cases had been seen, though nothing was fitted to them."}, "values": {"host_band_gap_eV": 3.94, "stable_charges": null, "transition_levels": [{"charges": "+5/+4", "above_valence_band_eV": 0.01, "below_conduction_band_eV": 3.93}, {"charges": "+4/+3", "above_valence_band_eV": 0.7, "below_conduction_band_eV": 3.24}, {"charges": "+3/+2", "above_valence_band_eV": 2.87, "below_conduction_band_eV": 1.07}, {"charges": "+2/+1", "above_valence_band_eV": null, "below_conduction_band_eV": null}, {"charges": "+1/0", "above_valence_band_eV": null, "below_conduction_band_eV": null}], "capture_of_a_carrier": {"charge_before": 2, "captures": "hole", "zero_phonon_line_eV": 2.87, "relaxation_energy_eV": 0.86, "mean_phonon_energy_meV": 73, "huang_rhys_factor": 11.7, "classical_barrier_to_nonradiative_capture_eV": 1.19, "emission_peak_if_radiative_eV": 2.02, "emission_width_at_300_K_eV": 0.63}}}}, "formation_energy_from_the_elements_in_mid_gap": {"about": "The guest comes from its element at 0 K, and any atom that it replaces returns to its own, so no compound limits their chemical potentials. The Fermi level is in the middle of HSE06's gap, and each method has its own lowest charge there. The elements have r²SCAN's structures and magnetic orders in each method, but for weak moments and moves worth under 0.05 eV, and any change that r²SCAN found in a larger supercell is added in each. Unless it's noted otherwise, the r²SCAN and rev-vdW-DF2 values are VASP's, shifted by our DFT code's difference from it on single points in r²SCAN. The HSE06 value comes from the same code and supercells as its levels, with no dispersion forces. The rev-vdW-DF2 value comes from single points in VASP on r²SCAN's structures and spins, at each charge within 0.5 eV of the lowest in r²SCAN. HSE06's and rev-vdW-DF2's formation energies haven't been checked against measurements. The shift of VASP's values is 0.52 eV downwards.", "r²SCAN": {"program": "VASP, shifted towards our DFT code", "charge": 3, "energy_eV": 1.5}, "HSE06": {"no_value": "It isn't settled in this method."}, "rev-vdW-DF2": {"program": "VASP, shifted towards our DFT code", "charge": 3, "energy_eV": 1.64}, "agreement": {"on_the_sign": "they agree", "spread_eV": 0.14, "spread_as_percent_of_the_mean_size": 9}}, "explaining_quantities": {"about": "These are for the first supercell, and the charges that came out stable, except those whose energy is only an estimate. Each functional relaxes from the last one's structure, and stops once it's predicted to gain under 8 meV more (16 in r²SCAN, after its first step), so distances may be a few hundredths of an Å off its own minimum, or still the last one's. One k-point can split bonds that should be equal, by as much as 6% for a soft centre in a narrow gap, and so a splitting of that size doesn't show a real distortion. A guest's move off its site may be false too. Orbitals are Kohn–Sham ones at the supercell's one k-point, which misses the band edges, and count from that functional's own valence-band top with no correction for the cell's charge, so they aren't transition levels. The nearest atoms needn't all be bonded.", "host_band_edges_on_r²SCAN's_structure_with_the_mean_potentials_aligned": {"r²SCAN": {"valence_band_top_eV": 0.0, "conduction_band_bottom_eV": 1.23}, "HSE06": {"valence_band_top_eV": -0.91, "conduction_band_bottom_eV": 1.63}}, "host_static_permittivity_in_r²SCAN_principal_values": [8.8, 8.8, 9.7], "r²SCAN": {"moments_and_shares": "within VASP's atomic spheres", "nearest_atoms_of_the_replaced_atom_Å": {"O": [1.97, 1.97, 1.97, 1.98]}, "by_charge": {"+4": {"nearest_atoms_Å": {"O": [1.78, 1.84, 1.85, 1.91, 2.11]}, "guest_off_its_site_Å": 0.27, "largest_move_of_a_host_atom_Å": 0.87, "the_cell's_moment_μB": 1, "moment_on_the_guest_μB": 0.77, "highest_filled_orbital": {"eV": -0.07, "percent_on_the_guest": 53}, "lowest_empty_orbital": {"eV": 0.61, "percent_on_the_guest": 61}}, "+3": {"nearest_atoms_Å": {"O": [1.87, 1.87, 1.88, 2.02, 2.12]}, "guest_off_its_site_Å": 0.29, "largest_move_of_a_host_atom_Å": 0.82, "the_cell's_moment_μB": 2, "moment_on_the_guest_μB": 1.59, "highest_filled_orbital": {"eV": 0.18, "percent_on_the_guest": 55}, "lowest_empty_orbital": {"eV": 1.92, "percent_on_the_guest": 37}}, "+2": {"is_settled": false, "nearest_atoms_Å": {"O": [1.88, 1.89, 1.91, 2.06, 2.14]}, "guest_off_its_site_Å": 0.31, "largest_move_of_a_host_atom_Å": 0.79, "the_cell's_moment_μB": 1, "moment_on_the_guest_μB": 1.23, "highest_filled_orbital": {"eV": 1.91, "percent_on_the_guest": 47}, "lowest_empty_orbital": {"eV": 1.99, "percent_on_the_guest": 4}}}}, "HSE06": {"moments_and_shares": "Hirshfeld's and Voronoi's, in our DFT code", "nearest_atoms_of_the_replaced_atom_Å": {"O": [1.97, 1.97, 1.97, 1.98]}, "by_charge": {"+4": {"is_settled": false, "nearest_atoms_Å": {"O": [1.75, 1.81, 1.82, 1.87, 2.1]}, "guest_off_its_site_Å": 0.27, "largest_move_of_a_host_atom_Å": 0.88, "the_cell's_moment_μB": 1, "moment_on_the_guest_μB": 0.7, "highest_filled_orbital": {"eV": 0.12, "percent_on_the_guest": 45}, "lowest_empty_orbital": {"eV": 2.08, "percent_on_the_guest": 52}}, "+3": {"is_settled": false, "nearest_atoms_Å": {"O": [1.85, 1.85, 1.85, 2.0, 2.09]}, "guest_off_its_site_Å": 0.3, "largest_move_of_a_host_atom_Å": 0.84, "the_cell's_moment_μB": 2, "moment_on_the_guest_μB": 1.49, "highest_filled_orbital": {"eV": 0.42, "percent_on_the_guest": 48}, "lowest_empty_orbital": {"eV": 3.2, "percent_on_the_guest": 2}}, "+2": {"is_settled": false, "nearest_atoms_Å": {"O": [1.86, 1.91, 1.93, 2.13, 2.14]}, "guest_off_its_site_Å": 0.35, "largest_move_of_a_host_atom_Å": 0.75, "the_cell's_moment_μB": 1, "moment_on_the_guest_μB": 0.78, "highest_filled_orbital": {"eV": 2.13, "percent_on_the_guest": 64}, "lowest_empty_orbital": {"eV": 3.31, "percent_on_the_guest": 2}}}}, "DD-RSH-CAM": {"moments_and_shares": "Hirshfeld's and Voronoi's, in our DFT code", "nearest_atoms_of_the_replaced_atom_Å": {"O": [1.97, 1.97, 1.97, 1.98]}, "by_charge": {"+5": {"is_settled": false, "nearest_atoms_Å": {"O": [1.73, 1.74, 1.74, 1.75, 2.1]}, "guest_off_its_site_Å": 0.26, "largest_move_of_a_host_atom_Å": 0.87, "the_cell's_moment_μB": 0, "highest_filled_orbital": {"eV": -0.26, "percent_on_the_guest": 0}, "lowest_empty_orbital": {"eV": 3.13, "percent_on_the_guest": 50}}, "+4": {"is_settled": false, "nearest_atoms_Å": {"O": [1.74, 1.8, 1.81, 1.86, 2.07]}, "guest_off_its_site_Å": 0.27, "largest_move_of_a_host_atom_Å": 0.9, "the_cell's_moment_μB": 1, "moment_on_the_guest_μB": 0.73, "highest_filled_orbital": {"eV": 0.14, "percent_on_the_guest": 45}, "lowest_empty_orbital": {"eV": 3.42, "percent_on_the_guest": 53}}, "+3": {"is_settled": false, "nearest_atoms_Å": {"O": [1.83, 1.83, 1.84, 2.0, 2.08]}, "guest_off_its_site_Å": 0.29, "largest_move_of_a_host_atom_Å": 0.86, "the_cell's_moment_μB": 2, "moment_on_the_guest_μB": 1.53, "highest_filled_orbital": {"eV": 0.45, "percent_on_the_guest": 48}, "lowest_empty_orbital": {"eV": 4.58, "percent_on_the_guest": 2}}, "+2": {"is_settled": false, "nearest_atoms_Å": {"O": [1.85, 1.89, 1.92, 2.13, 2.13]}, "guest_off_its_site_Å": 0.34, "largest_move_of_a_host_atom_Å": 0.77, "the_cell's_moment_μB": 1, "moment_on_the_guest_μB": 0.81, "highest_filled_orbital": {"eV": 2.45, "percent_on_the_guest": 65}, "lowest_empty_orbital": {"eV": 4.71, "percent_on_the_guest": 1}}}}}, "structure": {"host": {"relaxed_in": "r²SCAN", "relaxed_by": "our DFT code", "cell": {"a": 3.235, "c": 5.212}, "sites": [["Zn", "2b", "1/3", "2/3", 0], ["O", "2b", "1/3", "2/3", 0.3796]], "starting_structure": "a measured one from the Crystallography Open Database"}, "defect_in_r²SCAN": {"supercell_vectors_Å": [[9.706, 0.0, 0.0], [4.853, 8.406, 0.0], [0.0, 0.0, 10.423]], "the_16_nearest_atoms_from_the_guest_by_charge_Å": {"+4": [["O", -1.55, -0.87, -0.14], ["O", 1.63, -0.82, -0.22], ["O", 0.09, 1.83, -0.23], ["O", 0.07, 0.05, 1.91], ["O", 0.03, 0.02, -2.11], ["Zn", 0.06, 1.98, -2.49], ["Zn", 1.74, -0.94, -2.5], ["Zn", -1.63, -0.94, -2.58], ["Zn", -1.57, -2.96, 0.33], ["Zn", -3.36, 0.14, 0.34], ["Zn", 1.71, -2.9, 0.32], ["Zn", -1.66, 2.94, 0.32], ["Zn", 3.43, 0.13, 0.32], ["Zn", 1.8, 2.92, 0.32], ["Zn", 1.76, -0.95, 2.85], ["Zn", -1.69, -0.96, 2.89]], "+3": [["O", 0.01, 1.86, -0.2], ["O", 1.62, -0.92, -0.2], ["O", -1.61, -0.93, -0.2], ["O", 0.0, 0.0, 2.02], ["O", 0.0, -0.01, -2.12], ["Zn", 0.0, 1.95, -2.41], ["Zn", -1.7, -0.99, -2.41], ["Zn", 1.7, -0.99, -2.41], ["Zn", -3.35, 0.06, 0.36], ["Zn", -1.72, 2.88, 0.36], ["Zn", -1.63, -2.94, 0.36], ["Zn", 1.74, 2.88, 0.36], ["Zn", 3.37, 0.06, 0.36], ["Zn", 1.64, -2.94, 0.36], ["Zn", 0.0, 1.91, 2.85], ["Zn", 1.66, -0.96, 2.86]], "+2, not settled": [["O", -1.63, -0.91, -0.2], ["O", 1.66, -0.89, -0.19], ["O", 0.03, 1.9, -0.23], ["O", 0.03, 0.02, 2.06], ["O", 0.02, 0.03, -2.14], ["Zn", -1.67, -0.94, -2.42], ["Zn", 1.72, -0.95, -2.39], ["Zn", 0.02, 2.0, -2.39], ["Zn", -1.61, -2.9, 0.38], ["Zn", -3.33, 0.09, 0.38], ["Zn", 1.67, -2.89, 0.38], ["Zn", -1.68, 2.91, 0.37], ["Zn", 3.38, 0.09, 0.38], ["Zn", 1.74, 2.9, 0.37], ["Zn", -1.63, -0.93, 2.88], ["Zn", 1.67, -0.93, 2.87]]}}}, "notes": {"on all the methods": ["Charges from +5 to −1 were calculated, in a supercell of 72 atoms whose images lie 9.7 Å apart. There, at one mean-value k-point, away from Γ, VASP relaxed 78 defect structures with PBEsol, and then, with r²SCAN, the best at each charge that the defect held. A relaxation stops, often at its first step in the second functional, once it is predicted to gain under 4 meV more in the first or 8 meV in the second (16 after its first step), and that gain is counted. One that runs out of steps may have up to 50 meV left. The size correction (after Kumagai and Oba) uses a static permittivity of 8.8 to 9.7 by axis. Of the structures in PBEsol, 40 began from random distortions, at charges of +4, +3, +2 and +1, and four of these came to no usable end. Where PBEsol left other forms near the best there, the lowest few were relaxed in r²SCAN too. Last, five in PBEsol began from the best structure of a nearby charge. That stage found no clearly lower state that is counted.", "Only the nearest neighbours are listed, so longer bonds may be left out.", "Every value leaves out spin–orbit coupling, which in r²SCAN narrows the host's gap by 0.02 eV (2%). It is strong in the 5d shell of Re, so any level or spin that involves that shell is less sure.", "The host was relaxed with its symmetry kept. On a coarser k-mesh that both codes took, VASP's gap with the supercell's PAW files differs from our DFT code's in HSE06 by −0.058 eV (−2.3%), and in DD-RSH-CAM by −0.083 eV (−2.1%). The conduction-band bottom is set by our DFT code's gap, so depths below it from VASP's cells would change by as much against VASP's own.", "DD-RSH-CAM's share of exact exchange comes from the electronic permittivity in r²SCAN, and wasn't made self-consistent. Fitted to the screening in the random-phase approximation on r²SCAN's bands, its inverse range is 1.40 Å⁻¹.", "The search can still miss a lower structure. In 91 settled defects of a random sample, twelve further random starting structures at each charge that they held lowered the least energy at some Fermi level by over 0.1 eV in 11, in r²SCAN's first supercell. The median of those falls was 0.4 eV (17% of the gap), and the largest 1.9 eV. Counting unstable charges too, 27 of 424 states fell by over 0.1 eV. This record's values include no such further random structures.", "To scale any error here, 0.1 eV is 3.9% of this crystal's gap in HSE06. The tests and other runs of ours that the methods' notes cite mostly used earlier builds of the programs."], "on r²SCAN": ["Aligned by the mean electrostatic potential, HSE06's valence-band top lies 0.92 eV below r²SCAN's, and its conduction-band bottom 0.40 eV above r²SCAN's, whose gap is 1.23 eV with the supercell's settings. Unless it is said below, a deep level stays put while those edges move, so its depth changes by that edge's shift.", "With r²SCAN, VASP also relaxed the states that are stable or nearly so in a larger supercell, of 140 atoms whose images lie 12.4 Å apart, and corrected them likewise. That changed their energies by −0.37 eV at +4, −0.24 eV at +3, −0.12 eV at +2 and −0.04 eV at +1. The results include those changes, while the structures and the relaxation that follows a capture are the first cell's. Any other charge takes the change of the nearest one that was repeated. Counting from the valence-band top, the first cell alone gave (+4/+3) at 0.04 eV; (+3/+2) at 1.90 eV; (+2/+1) not settled; (+1/0) not settled. Not all of that is settled. A still larger cell might move (+4/+3), (+3/+2) and the formation energy by up to as much again, either way.", "The level (+2/+1) isn't given: a further electron may well be held like the one before it, but this method can't show how deeply. It isn't known whether the defect can turn negative. It isn't clear whether one of its orbitals shifts with a band edge from r²SCAN to HSE06, which leaves its level (+3/+2) unsettled.", "At a charge of +3, with two unpaired electrons and 82% of the atoms' spin on one Re, it has 5 O at 1.87 to 2.12 Å, where Zn had 4 O at 1.97 Å, and lies 0.3 Å off the site, and one O atom has moved 0.8 Å towards the defect's site. At a charge of +2, with one unpaired electron and 75% of the atoms' spin on one Re, it has 5 O at 1.88 to 2.14 Å, where Zn had 4 O at 1.97 Å, and lies 0.3 Å off the site, and one O atom has moved 0.8 Å towards the defect's site. At a charge of +4, with one unpaired electron and 76% of the atoms' spin on one Re, it has 5 O at 1.78 to 2.11 Å, where Zn had 4 O at 1.97 Å, and lies 0.3 Å off the site, and one O atom has moved 0.9 Å towards the defect's site.", "At a charge of +1 it or the atoms near it can rearrange, but the best such structure that was found misses being stable by 0.31 eV where it comes nearest: it has 4 O at 1.92 to 2.11 Å, where Zn had 4 O at 1.97 Å, and lies 0.4 Å off the site.", "Its luminescence isn't settled, since its level (+3/+2) turns on whether one of its orbitals moves with a band edge, which is in doubt, so these numbers are only for information. The atoms then move, by 0.8 amu^½ Å in mass-weighted distance, and give 0.24 eV to phonons, so the emission peaks at 1.78 eV. Of that relaxation, 0.15 eV is the correction for the cell's size, mostly for the ions' polarisation beyond it. The motion and its forces are only those within the cell. By the forces that set off that motion, the phonons' mean energy is 72 meV, and so the Huang–Rhys factor is 3.3. That makes the band 0.31 eV wide at half its height in the cold, and 0.33 eV at 300 K. The two states' parabolas cross 3.3 eV up, which is the classical barrier to capture without light. Any error in HSE06's gap passes into these energies.", "Where Re has a partly filled d or f shell, its levels are less sure, since r²SCAN misplaces such a shell. At a charge of +1 a state with two unpaired electrons lay lowest in PBEsol, but had some of its charge in a band. So the one that was kept, with no unpaired electrons, may be an excited state, and that charge more stable than it seems. That near the valence-band top, and at so high a charge, (+4/+3) may not lie in the gap at all, given the error of the correction for the cell's size. No sure result came of the search for a distortion that traps an electron at a charge of +1, so a lower state at a charge of 0 may have been missed.", "These further numbers aren't settled. By r²SCAN's own states, at +5, +4, +3, +2, +1 and −1, (+2/+1) lies 0.18 eV inside the conduction band.", "Whether a charge more negative than +1 is stable isn't known, since that turns on an energy that this method can't give.", "These numbers aren't settled, and are only for information. With the Fermi level at the valence-band top, the formation energy came out at −1.12 eV at a charge of +2, 1.30 eV or less at +1, 3.81 eV or less at 0 and 7.98 eV at −1. A bound isn't a run's energy, but that of the next charge with a weakly bound carrier added.", "O₂ is taken as no richer than at 1000 K and 1 bar, and all else is at 0 K. With the Fermi level less than 1.05 eV above the valence-band top its energy is below zero, so it would form until it had pushed the Fermi level back.", "At a charge of +5, where it isn't stable, the last carriers may be the band's own, which only so small a cell holds near the defect. The size correction reaches 5.7 eV in the first supercell, so the energy at a charge of +5, +4 and +3 is less sure. The level (+4/+3) lies inside r²SCAN's own valence band, and would leave the gap if it moved with that edge to HSE06's. HSE06 often makes so wide a gap too narrow, by a few tenths of an eV or, in the widest, by over 2 eV, so levels may lie further from one edge or both than is given, and one just inside the true gap may be missed. The edges' error also passes into the formation energies of charged states, and of those with a shallow or localised carrier.", "The chemical potentials rest on energies at 0 K in r²SCAN, by our DFT code, of the elements, the host and any competing phases, each relaxed within its symmetry and searched for lower magnetic states in small cells. Those phases were picked from lists of known and predicted crystals by earlier calculations and learned potentials' estimates, so one may have been missed. Unmeasured cells that seem to be only the host with a little of the guest weren't counted."], "on HSE06": ["Our DFT code then relaxed the perfect cell and seven of the defect's structures in HSE06, on the same lattice. The perfect cell's atoms moved by up to 0.01 Å, which gained 0.00 eV, and the defect's structures were given the same moves beforehand. The valence-band top and the gap of 2.54 eV are HSE06's by our DFT code for the crystal's own cell, whose atoms were relaxed likewise, but on a k-mesh and with its symmetry kept. That hardly changed the gap.", "At each structure's end our DFT code searched for a lower electronic state, with the net spin free. The atoms were held in that search, so it can miss a state that is lower only once they have moved. For the states that count it found none more than 0.03 eV lower.", "With r²SCAN, VASP also relaxed the states that are stable or nearly so in a larger supercell, of 140 atoms whose images lie 12.4 Å apart, and corrected them likewise. That changed their energies by −0.37 eV at +4, −0.24 eV at +3, −0.12 eV at +2 and −0.04 eV at +1. HSE06 wasn't run in that cell, and its energies at those charges are given the same changes. A still larger cell might move a level by up to as much again, either way. Any other charge takes the change of the nearest one that was repeated.", "As the Fermi level rises through the gap, the defect's charge seems to go from +4 to +3, then +2, then +1, then 0. (+4/+3) lies 0.04 eV above the valence-band top and 2.50 eV below the conduction-band bottom. (+3/+2) lies 1.93 eV above the valence-band top and 0.62 eV below the conduction-band bottom. (+2/+1) isn't settled: at a charge of +1, a further electron may well be held like the one before it, but this method can't show by how much. (+1/0) isn't settled: at a charge of +1, a further electron may well be held like the one before it, but this method can't show by how much. It isn't known whether the defect can turn negative.", "Not all of that study's levels are settled.", "At a charge of +3, with two unpaired electrons and 74% of the atoms' spin on one Re, it has 5 O at 1.85 to 2.09 Å, where Zn had 4 O at 1.97 Å, and lies 0.3 Å off the site, and one O atom has moved 0.8 Å towards the defect's site. At a charge of +4, with one unpaired electron and 69% of the atoms' spin on one Re, it has 5 O at 1.75 to 2.10 Å, where Zn had 4 O at 1.97 Å, and lies 0.3 Å off the site, and one O atom has moved 0.9 Å towards the defect's site. At a charge of +2, with one unpaired electron and 78% of the atoms' spin on one Re, it has 5 O at 1.86 to 2.14 Å, where Zn had 4 O at 1.97 Å, and lies 0.4 Å off the site, and one O atom has moved 0.7 Å towards the defect's site.", "At a charge of +1 it can rearrange, but the best such structure that was found misses being stable by 0.64 eV where it comes nearest: it has 4 O at 1.95 to 2.13 Å, where Zn had 4 O at 1.97 Å, and lies 0.4 Å off the site.", "The defect's own relaxation in HSE06 gained 0.11 eV at +5, 0.09 eV at +4, 0.06 eV at +3, 0.17 eV at +2, 0.05 eV at +1 and 0.07 eV at −1.", "At a charge of +2 the defect can capture a hole from the valence-band top, which frees 1.93 eV. The atoms then move, by 2.0 amu^½ Å in mass-weighted distance, and give 0.80 eV to phonons, so the emission peaks at 1.13 eV. Of that relaxation, 0.22 eV is the correction for the cell's size, mostly for the ions' polarisation beyond it. The motion and its forces are only those within the cell. By the forces that set off that motion, the phonons' mean energy is 70 meV, and so the Huang–Rhys factor is 12. That makes the band 0.56 eV wide at half its height in the cold, and 0.60 eV at 300 K. The two states' parabolas cross 0.39 eV up, which is the classical barrier to capture without light. Any error in HSE06's gap passes into these energies. Stiff modes rule the phonons' mean energy, so the Huang–Rhys factor is a lower bound. This isn't the light of a transition within Re's own d or f shells, which wasn't calculated. This hybrid's light, as it's calculated here, wasn't checked against measurement.", "Where Re has a partly filled d or f shell, its levels are less sure, since its starting structures and spins come from semilocal functionals, and a hybrid too can misplace such a shell. That near the valence-band top, and at so high a charge, (+4/+3) may not lie in the gap at all, given the error of the correction for the cell's size. No sure result came of the search for a distortion that traps an electron at a charge of +1, so a lower state at a charge of 0 may have been missed.", "These further numbers aren't settled. Another state at a charge of +1 isn't counted, since some of the charge is in a band. If it is counted, then by HSE06's own states, at +5, +4, +3, +2, +1 and −1, (+2/+1) lies 0.22 eV inside the conduction band. The energy of so spread an electron depends on the cell. At its one k-point, the perfect crystal's lowest empty level lies 0.87 eV above the conduction-band bottom, and the electron gains up to 0.15 eV by exchange with itself.", "HSE06 often makes so wide a gap too narrow, by a few tenths of an eV or, in the widest, by over 2 eV, so levels may lie further from one edge or both than is given, and one just inside the true gap may be missed."], "on DD-RSH-CAM": ["Our DFT code then relaxed the perfect cell and eight of the defect's structures in DD-RSH-CAM, on the same lattice. The perfect cell's atoms moved by up to 0.01 Å, which gained 0.01 eV, and the defect's structures were given the same moves beforehand. The valence-band top and the gap of 3.94 eV are DD-RSH-CAM's by our DFT code for the crystal's own cell, whose atoms were relaxed likewise, but on a k-mesh and with its symmetry kept. That hardly changed the gap. DD-RSH-CAM's share of exact exchange falls from 100% at short range to 23% at long range, which is the inverse of the crystal's electronic permittivity, and is half way between at 0.3 Å.", "At each structure's end our DFT code searched for a lower electronic state, with the net spin free. The atoms were held in that search, so it can miss a state that is lower only once they have moved. For the states that count it found none more than 0.03 eV lower.", "With r²SCAN, VASP also relaxed the states that are stable or nearly so in a larger supercell, of 140 atoms whose images lie 12.4 Å apart, and corrected them likewise. That changed their energies by −0.37 eV at +4, −0.24 eV at +3, −0.12 eV at +2 and −0.04 eV at +1. DD-RSH-CAM wasn't run in that cell, and its energies at those charges are given the same changes. A still larger cell might move a level by up to as much again, either way. Any other charge takes the change of the nearest one that was repeated.", "As the Fermi level rises through the gap, the defect's charge seems to go from +5 to +4, then +3, then +2, then +1, then 0. (+5/+4) lies 0.01 eV above the valence-band top and 3.93 eV below the conduction-band bottom. (+4/+3) lies 0.70 eV above the valence-band top and 3.24 eV below the conduction-band bottom. (+3/+2) lies 2.87 eV above the valence-band top and 1.07 eV below the conduction-band bottom. (+2/+1) isn't settled: at a charge of +1, a further electron may well be held like the one before it, but this method can't show by how much. (+1/0) isn't settled: at a charge of +1, a further electron may well be held like the one before it, but this method can't show by how much. It isn't known whether the defect can turn negative.", "That puts (+4/+3) 2.38 eV and (+3/+2) 0.53 eV below HSE06's conduction-band bottom. Not all of that study's levels are settled.", "At a charge of +3, with two unpaired electrons and 77% of the atoms' spin on one Re, it has 5 O at 1.83 to 2.08 Å, where Zn had 4 O at 1.97 Å, and lies 0.3 Å off the site, and one O atom has moved 0.9 Å towards the defect's site. At a charge of +4, with one unpaired electron and 70% of the atoms' spin on one Re, it has 5 O at 1.74 to 2.07 Å, where Zn had 4 O at 1.97 Å, and lies 0.3 Å off the site, and one O atom has moved 0.9 Å towards the defect's site. At a charge of +2, with one unpaired electron and 80% of the atoms' spin on one Re, it has 5 O at 1.85 to 2.13 Å, where Zn had 4 O at 1.97 Å, and lies 0.3 Å off the site, and one O atom has moved 0.8 Å towards the defect's site. At a charge of +5, it has 5 O at 1.73 to 2.10 Å, where Zn had 4 O at 1.97 Å, and lies 0.3 Å off the site, and one O atom has moved 0.9 Å towards the defect's site.", "At a charge of +1 it can rearrange, but the best such structure that was found misses being stable by 0.25 eV where it comes nearest: it has 4 O at 1.95 to 2.14 Å, where Zn had 4 O at 1.97 Å, and lies 0.3 Å off the site.", "In DD-RSH-CAM some of the charge is in a band at a charge of −1, so that state is left out.", "The defect's own relaxation in DD-RSH-CAM gained 0.28 eV at +5, 0.21 eV at +4, 0.13 eV at +3, 0.20 eV at +2 and 0.11 eV at +1.", "At a charge of +2 the defect can capture a hole from the valence-band top, which frees 2.87 eV. Of that relaxation, 0.22 eV is the correction for the cell's size, mostly for the ions' polarisation beyond it. The motion and its forces are only those within the cell. By the forces that set off that motion, the phonons' mean energy is 73 meV, and so the Huang–Rhys factor is 12. That makes the band 0.59 eV wide at half its height in the cold, and 0.63 eV at 300 K. The two states' parabolas cross 1.2 eV up, which is the classical barrier to capture without light. Any error in DD-RSH-CAM's gap passes into these energies. Stiff modes rule the phonons' mean energy, so the Huang–Rhys factor is a lower bound. This isn't the light of a transition within Re's own d or f shells, which wasn't calculated. This hybrid's light, as it's calculated here, wasn't checked against measurement.", "Where Re has a partly filled d or f shell, its levels are less sure, since its starting structures and spins come from semilocal functionals, and a hybrid too can misplace such a shell. That near the valence-band top, and at so high a charge, (+5/+4) may not lie in the gap at all, given the error of the correction for the cell's size. At a charge of +5 the correction for the cell's size is 5.6 eV. It takes the charge as a point, and hasn't been tested here at so high a charge, so what rests on that state is less sure than usual. No sure result came of the search for a distortion that traps an electron at a charge of +1, so a lower state at a charge of 0 may have been missed.", "These further numbers aren't settled. Another state at a charge of +1 isn't counted, since some of the charge is in a band. If it is counted, then by DD-RSH-CAM's own states, at +5, +4, +3, +2, +1 and −1, (+2/+1) lies 0.08 eV below the conduction-band bottom. The energy of so spread an electron depends on the cell. At its one k-point, the perfect crystal's lowest empty level lies 0.88 eV above the conduction-band bottom, and the electron gains up to 0.43 eV by exchange with itself.", "In our tests on oxides of Zn, Cd or main-group metals, DD-RSH-CAM's gap was usually wider than the measured one, in nine of them by 0.7 eV on average. So this gap may be too wide, and levels may lie nearer one edge or both than is given."]}, "run_times": ["HSE06 single point, with a search for lower states, in our DFT code (72 atoms): 217 s on 8 vCPUs (AMD EPYC).", "HSE06 relaxation, with a search for lower states, in our DFT code (72 atoms): 137 s on 8 vCPUs (AMD EPYC).", "HSE06 band edges of the host in our DFT code (4 atoms): 7 s on 16 vCPUs (AMD EPYC).", "HSE06 relaxation of the host's own cell in our DFT code (4 atoms): 24 s on 8 vCPUs (Intel Xeon).", "HSE06 band edges of the host in our DFT code (4 atoms): 31 s on 8 vCPUs (Intel Xeon).", "HSE06 relaxation, with a search for lower states, in our DFT code, 7 runs (72 atoms): 16 to 64 s each on one H200.", "DD-RSH-CAM single point, with a search for lower states, in our DFT code (72 atoms): 311 s on 8 vCPUs (AMD EPYC).", "DD-RSH-CAM relaxation, with a search for lower states, in our DFT code (72 atoms): 222 s on 8 vCPUs (AMD EPYC).", "DD-RSH-CAM band edges of the host in our DFT code (4 atoms): 9 s on 16 vCPUs (AMD EPYC).", "DD-RSH-CAM relaxation of the host's own cell in our DFT code (4 atoms): 46 s on 8 vCPUs (Intel Xeon).", "DD-RSH-CAM band edges of the host in our DFT code (4 atoms): 44 s on 8 vCPUs (Intel Xeon).", "DD-RSH-CAM relaxation, with a search for lower states, in our DFT code, 8 runs (72 atoms): 37 to 122 s each on one H200.", "HSE06 single point, with a search for lower states, in our DFT code (72 atoms): 26 s on one H200.", "DD-RSH-CAM single point, with a search for lower states, in our DFT code (72 atoms): 35 s on one H200.", "HSE06 single point of a reference in our DFT code, 2 runs (2 atoms): 28 to 48 s each on 8 vCPUs (AMD EPYC).", "r²SCAN single point, with a search for lower states, in our DFT code, 4 runs (72 atoms): 30 to 144 s each on 8 vCPUs (AMD EPYC).", "r²SCAN single point of a reference in our DFT code, 2 runs (2 atoms): 6 s each on 8 vCPUs (AMD EPYC)."]}